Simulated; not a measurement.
{"material": "amorphous SiO₂/largely crystalline HfO₂ with an oxide layer of 75% Ba and 25% Ta", "family": "dipole layers between amorphous silica and largely crystalline hafnia", "design": {"dopant": "Ta", "codopant": "Ba", "share": 75}, "added_cations_1e14_per_cm2": {"Ba": 5.44, "Ta": 1.81}, "method": "Learned potentials made this structure. NEP89 quenched the two films, and PET-MAD relaxed them, and then, with every mass set to 25 u, melted the middle of the stack at 5000 K, held it at 3200 K for 4.5 ps, cooled it to 1400 K in 9 ps and then to 100 K, and relaxed it. r²SCAN at 500 eV (PAW, Γ point, dipole correction) then relaxed it for up to 12 steps, towards 0.12 eV/Å. Atoms tagged 0 stayed where the potentials put them, and those tagged 2 moved as one body. The undoped stacks' and crystalline oxides' values were calculated beforehand in the DFT code, with the same PAW files. A threshold shift is the vacuum step of a blank, which is the same stack with a layer of HfO₂, less this stack's.", "check_against_measurements": "This method missed its check: for six elements, differences between mean shifts were 0.32 V off, where 0.25 was allowed and predicting no change gives 0.44. That supports a large change's direction, and not its size. The other quantities are unchecked. No measured shift was compared for Ba.", "limits": "There is no silicon channel, gate metal or fixed charge, and the layer was put at the interface by hand. The potentials have no explicit long-range electrostatics. PET-MAD's energies favour large dipoles more than r²SCAN's do, so it probably exaggerates differences between layers. The slab's free faces can set its gap. The melt's height is fixed by an assumed volume for each oxide, which the added thickness mostly repeats.", "note": "This is one small glass. Its step scatters from glass to glass by 0.6 to 1.2 V, depending on the layer, so only the mean of many is a prediction. A state's shares are as the DFT code divides it among the atoms, and another division would give other shares.", "zero_of_the_shifts": "The blank only adds HfO₂ to HfO₂, which should shift nothing, yet its vacuum step lies 0.26 ± 0.05 V from that of the stack with no layer, for an unknown cause. So the zero of these shifts is unsure by about that much, and those from the blank were mostly more negative than the measured ones.", "threshold_shift_of_all_cells_V": {"mean": -1.09, "standard_error": 0.079, "cells": 127, "mean_from_the_stack_with_no_layer": -0.825}, "r2SCAN": {"vacuum_step_hafnia_less_silica_eV": -0.466, "slab_gap_eV": 4.018, "highest_filled_state_shares": {"Si": 0.0, "O": 0.95, "Hf": 0.04, "Ta": 0.0, "Ba": 0.0}, "lowest_empty_state_shares": {"Si": 0.24, "O": 0.68, "Hf": 0.01, "Ta": 0.0, "Ba": 0.08}, "threshold_shift_V": -0.93, "largest_force_left_eV_per_angstrom": 0.116, "dopants": {"Ba": {"effective_coordination_number": 5.42, "oxygen_bond_angstrom": 2.722, "share_of_its_oxygens_on_Si": 0.56, "share_of_its_oxygens_on_Hf": 0.41}, "Ta": {"effective_coordination_number": 4.56, "oxygen_bond_angstrom": 1.914, "share_of_its_oxygens_on_Si": 0.5, "share_of_its_oxygens_on_Hf": 0.4}}, "Si_O_Si_bridges": 42, "oxygens_on_one_Si": 13, "O_O_bonds": 0}, "structure_from_the_learned_potentials": {"cell_angstrom": [10.5, 10.5, 30.0], "elements": "Si O O Si O O O O O O O O O O Si O O O O Si O Si O Si O O O Si O O Si O Si Si O O O O O Si O O Si Si Si Si Si O O O O O O Si Si O O O Si Si Si Si O O O O O O Si Si O O O O Hf O O Hf Hf O O Hf O O O O O Hf Hf O O Hf Hf O O Hf O O O O O Hf O O O Hf Hf Hf O O Hf O O O Hf O O O O O O O O Hf O Hf Hf Hf Hf O O O O O O O O Hf Hf Hf Hf O O O Ta O Ba O O O O Ba O O O O Ba Ba O Ta Ba O Ba", "tags": "1001111100110100100000001010110110011001000101000001100100111100111110012212212222211111122211212111212122211212122211221122112121112212122211111111111111111111111", "positions_angstrom": [[5.442, 5.298, 10.082], [6.033, 1.217, 6.485], [3.886, 8.082, 8.801], [7.957, 3.956, 14.379], [6.367, 0.251, 12.6], [0.251, 5.475, 9.655], [9.978, 0.257, 10.123], [4.584, 6.526, 10.727], [4.447, 2.524, 8.211], [1.002, 2.716, 5.448], [6.851, 5.232, 14.416], [8.25, 3.332, 12.673], [8.086, 0.843, 8.17], [1.582, 8.105, 9.958], [3.244, 1.565, 8.741], [6.092, 9.52, 8.017], [3.828, 2.625, 12.476], [9.304, 9.105, 8.219], [6.905, 5.936, 6.213], [1.547, 9.244, 6.052], [5.449, 5.414, 8.464], [9.769, 4.477, 8.68], [0.288, 3.91, 7.58], [2.596, 6.413, 6.175], [6.126, 8.142, 12.118], [10.462, 9.365, 5.772], [7.668, 9.68, 10.363], [6.982, 0.121, 7.187], [6.829, 4.997, 10.74], [9.378, 4.61, 14.741], [2.14, 1.703, 6.063], [9.195, 10.168, 12.71], [4.652, 7.354, 12.091], [4.805, 9.402, 8.988], [7.857, 9.764, 6.118], [9.253, 3.437, 9.953], [2.189, 4.536, 11.299], [8.753, 5.523, 7.99], [1.642, 5.239, 5.576], [3.257, 3.313, 11.175], [5.622, 3.816, 6.312], [9.032, 7.354, 6.156], [8.516, 5.862, 6.426], [10.277, 0.274, 11.745], [4.952, 2.414, 6.66], [3.233, 8.69, 16.635], [9.152, 8.893, 6.584], [4.192, 6.049, 6.155], [2.104, 0.169, 5.51], [2.278, 7.878, 5.47], [9.487, 4.816, 5.565], [2.751, 2.086, 10.177], [1.019, 6.902, 11.981], [5.515, 5.344, 6.828], [2.284, 7.912, 8.552], [5.157, 9.799, 10.499], [2.138, 6.531, 7.73], [2.01, 1.713, 7.699], [8.754, 10.219, 9.254], [0.879, 5.454, 11.147], [1.77, 8.333, 11.54], [9.545, 3.307, 11.65], [3.814, 0.082, 8.579], [1.738, 9.137, 7.655], [10.286, 4.688, 12.076], [3.563, 8.23, 18.255], [4.482, 3.99, 10.355], [10.42, 1.941, 11.941], [6.454, 9.624, 11.484], [0.465, 4.179, 5.99], [3.65, 2.209, 5.713], [3.311, 8.348, 12.09], [7.337, 10.074, 24.486], [2.089, 3.062, 24.503], [7.248, 8.306, 20.447], [2.09, 10.067, 24.491], [4.533, 6.559, 24.552], [2.275, 8.313, 20.371], [5.962, 3.063, 23.012], [9.777, 3.066, 24.549], [7.337, 3.07, 24.479], [0.717, 10.068, 23.019], [9.778, 6.57, 24.543], [3.307, 2.28, 15.777], [6.086, 8.376, 18.825], [9.765, 9.813, 17.362], [6.735, 3.065, 20.752], [2.42, 1.259, 17.133], [7.479, 4.941, 20.351], [2.089, 6.57, 24.502], [4.533, 3.057, 24.547], [0.719, 3.069, 23.028], [2.635, 4.791, 20.364], [1.062, 3.022, 20.78], [10.102, 4.817, 22.734], [4.886, 10.106, 18.804], [2.126, 8.315, 22.54], [8.587, 9.819, 20.307], [3.481, 10.003, 20.322], [9.178, 1.616, 19.398], [7.374, 8.317, 22.534], [10.309, 6.311, 19.206], [10.1, 8.319, 22.728], [0.997, 6.558, 20.879], [2.128, 4.82, 22.546], [8.632, 8.318, 24.116], [3.381, 1.31, 24.125], [7.397, 1.193, 20.311], [3.525, 6.706, 20.417], [7.375, 4.825, 22.53], [2.646, 1.462, 20.507], [4.532, 10.06, 24.55], [8.635, 6.85, 20.176], [9.778, 10.068, 24.542], [8.628, 1.318, 24.113], [7.372, 1.318, 22.528], [1.229, 1.112, 19.005], [6.147, 6.547, 20.881], [10.101, 1.321, 22.729], [4.846, 1.311, 22.728], [0.945, 9.969, 20.953], [6.515, 5.191, 18.713], [4.851, 4.814, 22.737], [3.381, 8.309, 24.125], [6.402, 0.94, 18.623], [4.918, 6.462, 18.794], [8.629, 4.817, 24.117], [10.235, 10.218, 19.295], [5.963, 10.063, 23.017], [3.619, 3.115, 20.868], [6.117, 10.098, 20.891], [0.74, 8.323, 18.958], [2.125, 1.322, 22.54], [4.849, 8.311, 22.734], [9.216, 4.461, 19.391], [7.339, 6.569, 24.496], [3.709, 1.519, 18.672], [0.72, 6.568, 23.025], [5.968, 6.564, 23.022], [3.384, 4.811, 24.13], [0.118, 3.008, 18.963], [5.15, 6.127, 16.719], [4.163, 10.207, 16.91], [1.192, 4.832, 18.835], [5.626, 6.825, 15.064], [0.823, 2.653, 17.11], [1.246, 4.777, 15.774], [4.255, 8.253, 15.401], [1.871, 9.82, 16.455], [7.367, 2.675, 15.139], [10.05, 6.709, 17.251], [5.524, 3.225, 17.243], [7.006, 8.01, 14.987], [2.037, 7.45, 16.368], [1.157, 9.796, 11.941], [3.828, 4.812, 18.741], [6.428, 2.473, 11.06], [8.768, 6.925, 13.299], [4.61, 6.475, 13.422], [0.302, 8.347, 16.588], [3.946, 0.576, 13.884], [10.098, 8.387, 14.932], [8.176, 0.074, 14.969]]}, "structure_after_r2SCAN": {"cell_angstrom": [10.5, 10.5, 30.0], "elements": "Si O O Si O O O O O O O O O O Si O O O O Si O Si O Si O O O Si O O Si O Si Si O O O O O Si O O Si Si Si Si Si O O O O O O Si Si O O O Si Si Si Si O O O O O O Si Si O O O O Hf O O Hf Hf O O Hf O O O O O Hf Hf O O Hf Hf O O Hf O O O O O Hf O O O Hf Hf Hf O O Hf O O O Hf O O O O O O O O Hf O Hf Hf Hf Hf O O O O O O O O Hf Hf Hf Hf O O O Ta O Ba O O O O Ba O O O O Ba Ba O Ta Ba O Ba", "tags": "1001111100110100100000001010110110011001000101000001100100111100111110012212212222211111122211212111212122211212122211221122112121112212122211111111111111111111111", "positions_angstrom": [[5.526, 5.246, 10.065], [6.033, 1.217, 6.485], [3.886, 8.082, 8.801], [8.135, 3.633, 14.289], [6.372, 0.101, 12.638], [0.242, 5.482, 9.638], [10.022, 0.205, 10.102], [4.615, 6.48, 10.607], [4.447, 2.524, 8.211], [1.002, 2.716, 5.448], [6.97, 4.84, 14.241], [8.422, 3.146, 12.567], [8.086, 0.843, 8.17], [1.591, 8.071, 9.962], [3.244, 1.565, 8.741], [6.092, 9.52, 8.017], [3.837, 2.594, 12.467], [9.304, 9.105, 8.219], [6.905, 5.936, 6.213], [1.547, 9.244, 6.052], [5.449, 5.414, 8.464], [9.769, 4.477, 8.68], [0.288, 3.91, 7.58], [2.596, 6.413, 6.175], [6.143, 8.035, 12.044], [10.462, 9.365, 5.772], [7.683, 9.669, 10.361], [6.982, 0.121, 7.187], [6.928, 5.011, 10.726], [9.532, 4.308, 14.643], [2.14, 1.703, 6.063], [9.281, 10.193, 12.688], [4.7, 7.202, 12.021], [4.805, 9.402, 8.988], [7.857, 9.764, 6.118], [9.33, 3.374, 9.899], [2.32, 4.582, 11.168], [8.753, 5.523, 7.99], [1.642, 5.239, 5.576], [3.328, 3.301, 11.151], [5.622, 3.816, 6.312], [9.032, 7.354, 6.156], [8.516, 5.862, 6.426], [10.38, 0.221, 11.713], [4.952, 2.414, 6.66], [3.392, 8.273, 16.323], [9.152, 8.893, 6.584], [4.192, 6.049, 6.155], [2.104, 0.169, 5.51], [2.278, 7.878, 5.47], [9.487, 4.816, 5.565], [2.768, 2.087, 10.174], [1.039, 6.826, 11.952], [5.515, 5.344, 6.828], [2.284, 7.912, 8.552], [5.164, 9.785, 10.504], [2.138, 6.531, 7.73], [2.01, 1.713, 7.699], [8.762, 10.219, 9.253], [0.95, 5.406, 11.09], [1.808, 8.242, 11.548], [9.702, 3.175, 11.558], [3.814, 0.082, 8.579], [1.738, 9.137, 7.655], [10.444, 4.54, 12.015], [3.729, 7.804, 17.944], [4.61, 3.916, 10.37], [10.648, 1.869, 11.847], [6.469, 9.536, 11.47], [0.465, 4.179, 5.99], [3.65, 2.209, 5.713], [3.35, 8.188, 12.099], [7.551, 9.587, 24.13], [2.303, 2.576, 24.147], [7.456, 7.829, 20.095], [2.304, 9.581, 24.135], [4.747, 6.073, 24.196], [2.468, 7.849, 20.017], [6.176, 2.576, 22.655], [9.991, 2.58, 24.193], [7.551, 2.584, 24.123], [0.931, 9.582, 22.663], [9.992, 6.083, 24.187], [3.45, 1.896, 15.538], [6.279, 7.899, 18.481], [9.942, 9.37, 17.03], [6.943, 2.582, 20.374], [2.601, 0.799, 16.858], [7.68, 4.466, 19.989], [2.303, 6.083, 24.145], [4.747, 2.571, 24.191], [0.933, 2.582, 22.672], [2.798, 4.328, 20.026], [1.255, 2.558, 20.431], [10.316, 4.331, 22.378], [5.079, 9.63, 18.494], [2.339, 7.829, 22.183], [8.786, 9.34, 19.955], [3.681, 9.531, 20.009], [9.373, 1.134, 19.047], [7.588, 7.83, 22.178], [10.498, 5.845, 18.838], [10.314, 7.832, 22.372], [1.187, 6.07, 20.513], [2.342, 4.334, 22.19], [8.846, 7.831, 23.76], [3.595, 0.824, 23.768], [7.597, 0.709, 19.944], [3.712, 6.241, 20.107], [7.589, 4.339, 22.174], [2.855, 1.002, 20.178], [4.746, 9.574, 24.194], [8.825, 6.376, 19.804], [9.992, 9.581, 24.186], [8.842, 0.831, 23.757], [7.586, 0.832, 22.172], [1.435, 0.652, 18.679], [6.342, 6.075, 20.524], [10.315, 0.834, 22.373], [5.06, 0.824, 22.372], [1.139, 9.483, 20.6], [6.699, 4.728, 18.37], [5.065, 4.327, 22.38], [3.595, 7.823, 23.769], [6.625, 0.434, 18.244], [5.106, 6.008, 18.526], [8.843, 4.331, 23.76], [10.434, 9.753, 18.962], [6.177, 9.577, 22.661], [3.803, 2.66, 20.53], [6.311, 9.623, 20.523], [0.929, 7.857, 18.603], [2.339, 0.836, 22.184], [5.063, 7.825, 22.378], [9.406, 3.996, 19.034], [7.553, 6.082, 24.139], [3.93, 1.052, 18.368], [0.934, 6.082, 22.668], [6.182, 6.077, 22.666], [3.598, 4.324, 23.774], [0.29, 2.541, 18.622], [5.236, 5.708, 16.46], [4.317, 9.785, 16.602], [1.377, 4.364, 18.453], [5.773, 6.432, 14.858], [0.967, 2.159, 16.78], [1.489, 4.331, 15.536], [4.415, 7.867, 15.09], [2.041, 9.398, 16.117], [7.561, 2.323, 14.997], [10.222, 6.27, 16.892], [5.664, 2.772, 16.994], [7.169, 7.597, 14.847], [2.216, 7.033, 16.037], [1.258, 9.738, 11.929], [4.016, 4.354, 18.431], [6.426, 2.402, 11.287], [8.795, 6.557, 13.085], [4.768, 6.126, 13.19], [0.468, 7.904, 16.241], [3.859, 0.281, 13.601], [10.272, 8.003, 14.586], [8.219, -0.309, 14.982]]}, "run_times": ["melt and quench of 2 cells with the learned potential PET-MAD, 64 runs (163 atoms): 2,052 to 5,131 s each on 4 vCPUs (AMD EPYC, Intel Xeon).", "r²SCAN relaxation, 128 runs (163 atoms): 124 to 1,197 s each on 16 vCPUs (AMD EPYC, Intel Xeon).", "HSE06 single point, 4 runs (163 atoms): 412 to 1,347 s each on 16 vCPUs (AMD EPYC, Intel Xeon)."]}